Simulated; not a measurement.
{"series": "A film of tetragonal (P4mm) PbZr₀.₅Ti₀.₅O₃ (001), 17 cation planes thick, at the polar bulk's lattice, between Ni(001) electrodes", "what_changes": "the film's endings", "about": "These values are gathered from the members' own records, and the series may have further members that aren't given here. A pair of members is compared in the methods that have both. The methods disagree on it if two put it in opposite orders, each by more than any stated margin, and it's otherwise too close to tell if one is within that margin. Signs are counted likewise. A percentage is null where the mean size is within the margin. Agreement between methods doesn't show that they're right.", "quantities": [{"quantity": "the electron barrier at the top electrode, with the polarisation pointing towards it, with HSE06's band edges, in eV", "methods_and_checks": ["Each is a shorted, periodic stack at 0 K, relaxed in r²SCAN+rVV10 in VASP from one domain, with interfaces that the learned potential PET-MAD proposed. The other methods are single points on that structure. The electrodes are strained onto the film, by amounts and in cells that can differ between members. An alloy is one ordered arrangement. A stack with an electrode of pure Fe, Co or Ni has collinear spin, and any other has no spin, even if it's magnetic. A barrier is the distance from the Fermi level to the film's band edge, extrapolated to its outermost cations along the straight line of the electrostatic potential at its middle's atoms, whose slope is the field. In a polar (001) fluorite that line is fitted with a tail from each face, which falls to 31% a plane, so its field is the one that the middle would have without the faces' distortions. The values with HSE06's edges are r²SCAN+rVV10's, moved by HSE06's shift of the edge in the film's bulk, so for one bulk their changes are r²SCAN+rVV10's own. These ideal interfaces miss our marks against measured ones, which are rough, oxidised and full of defects. Our 52 barriers with HSE06's edges are a mean of 0.6 eV (28%) off, counting three that we couldn't calculate as wholly wrong, and their changes between electrodes 0.47 eV (94%), with 71% of signs right. In GaN the Fermi level always came out too near the valence band, by up to 1.2 eV. In our own tests, HSE06 in the whole stack differed from its edges alone by a mean of 0.15 eV, and by up to 0.7 (25%). An electrode twice as thick moved two stacks' barriers by up to 0.07 eV (3%), and Quantum ESPRESSO matched VASP's PBEsol barriers to a mean of 0.01 eV (under 1%). Faces of nearly the same energy can have very different barriers, and the search can miss a lower one. Between HfO₂, Hf₀.₅Zr₀.₅O₂ and ZrO₂ on one electrode, beyond the usual shift between those films, 30% of the barriers differed by over 0.25 eV (14% of their mean), and the worst by 2.5 eV, which can reverse the change on switching. So such a difference may come from the face that was found, and not from the film or electrode."], "members": [{"member": "ending in (Zr,Ti)O₂", "note": "It has no rotation axis, so its faces can slide as they relax. It has doubts on the k-mesh. "}, {"member": "ending in PbO", "note": "It has no rotation axis, so its faces can slide as they relax. ", "HSE06's edges on r²SCAN+rVV10's line-up": 1.39}]}, {"quantity": "the electron barrier at the top electrode, with the polarisation pointing towards it, in eV", "methods_and_checks": ["Each is a shorted, periodic stack at 0 K, relaxed in r²SCAN+rVV10 in VASP from one domain, with interfaces that the learned potential PET-MAD proposed. The other methods are single points on that structure. The electrodes are strained onto the film, by amounts and in cells that can differ between members. An alloy is one ordered arrangement. A stack with an electrode of pure Fe, Co or Ni has collinear spin, and any other has no spin, even if it's magnetic. A barrier is the distance from the Fermi level to the film's band edge, extrapolated to its outermost cations along the straight line of the electrostatic potential at its middle's atoms, whose slope is the field. In a polar (001) fluorite that line is fitted with a tail from each face, which falls to 31% a plane, so its field is the one that the middle would have without the faces' distortions. These ideal interfaces miss our marks against measured ones, which are rough, oxidised and full of defects. Our 52 barriers with HSE06's edges are a mean of 0.6 eV (28%) off, counting three that we couldn't calculate as wholly wrong, and their changes between electrodes 0.47 eV (94%), with 71% of signs right. In GaN the Fermi level always came out too near the valence band, by up to 1.2 eV. In our own tests, HSE06 in the whole stack differed from its edges alone by a mean of 0.15 eV, and by up to 0.7 (25%). An electrode twice as thick moved two stacks' barriers by up to 0.07 eV (3%), and Quantum ESPRESSO matched VASP's PBEsol barriers to a mean of 0.01 eV (under 1%). Faces of nearly the same energy can have very different barriers, and the search can miss a lower one. Between HfO₂, Hf₀.₅Zr₀.₅O₂ and ZrO₂ on one electrode, beyond the usual shift between those films, 30% of the barriers differed by over 0.25 eV (14% of their mean), and the worst by 2.5 eV, which can reverse the change on switching. So such a difference may come from the face that was found, and not from the film or electrode."], "members": [{"member": "ending in (Zr,Ti)O₂", "note": "It has no rotation axis, so its faces can slide as they relax. It has doubts on the k-mesh. ", "r²SCAN+rVV10": -0.21, "PBEsol": -0.19, "LDA": -0.2, "RPBE": -0.2}, {"member": "ending in PbO", "note": "It has no rotation axis, so its faces can slide as they relax. ", "r²SCAN+rVV10": 1.09, "PBEsol": 0.9, "LDA": 0.85, "RPBE": 0.92}], "agreement": {"margin": 0.05, "all methods": {"on_each_member's_sign": {"agree": 2, "disagree": 0}, "on_each_pair's_order": {"agree": 1, "disagree": 0}}, "PBEsol against r²SCAN+rVV10": {"on_each_member's_sign": {"agree": 2, "disagree": 0}, "on_each_pair's_order": {"agree": 1, "disagree": 0}, "mean_difference": -0.085, "mean_absolute_difference_as_percent_of_the_mean_size": 16.2, "mean_absolute_difference_in_changes_between_members_as_percent_of_their_mean_size": 16.2}, "LDA against r²SCAN+rVV10": {"on_each_member's_sign": {"agree": 2, "disagree": 0}, "on_each_pair's_order": {"agree": 1, "disagree": 0}, "mean_difference": -0.115, "mean_absolute_difference_as_percent_of_the_mean_size": 19.2, "mean_absolute_difference_in_changes_between_members_as_percent_of_their_mean_size": 19.2}, "RPBE against r²SCAN+rVV10": {"on_each_member's_sign": {"agree": 2, "disagree": 0}, "on_each_pair's_order": {"agree": 1, "disagree": 0}, "mean_difference": -0.08, "mean_absolute_difference_as_percent_of_the_mean_size": 13.8, "mean_absolute_difference_in_changes_between_members_as_percent_of_their_mean_size": 13.8}}}, {"quantity": "the electron barrier at the top electrode, with the polarisation pointing away from it, with HSE06's band edges, in eV", "methods_and_checks": ["Each is a shorted, periodic stack at 0 K, relaxed in r²SCAN+rVV10 in VASP from one domain, with interfaces that the learned potential PET-MAD proposed. The other methods are single points on that structure. The electrodes are strained onto the film, by amounts and in cells that can differ between members. An alloy is one ordered arrangement. A stack with an electrode of pure Fe, Co or Ni has collinear spin, and any other has no spin, even if it's magnetic. A barrier is the distance from the Fermi level to the film's band edge, extrapolated to its outermost cations along the straight line of the electrostatic potential at its middle's atoms, whose slope is the field. In a polar (001) fluorite that line is fitted with a tail from each face, which falls to 31% a plane, so its field is the one that the middle would have without the faces' distortions. The values with HSE06's edges are r²SCAN+rVV10's, moved by HSE06's shift of the edge in the film's bulk, so for one bulk their changes are r²SCAN+rVV10's own. These ideal interfaces miss our marks against measured ones, which are rough, oxidised and full of defects. Our 52 barriers with HSE06's edges are a mean of 0.6 eV (28%) off, counting three that we couldn't calculate as wholly wrong, and their changes between electrodes 0.47 eV (94%), with 71% of signs right. In GaN the Fermi level always came out too near the valence band, by up to 1.2 eV. In our own tests, HSE06 in the whole stack differed from its edges alone by a mean of 0.15 eV, and by up to 0.7 (25%). An electrode twice as thick moved two stacks' barriers by up to 0.07 eV (3%), and Quantum ESPRESSO matched VASP's PBEsol barriers to a mean of 0.01 eV (under 1%). Faces of nearly the same energy can have very different barriers, and the search can miss a lower one. Between HfO₂, Hf₀.₅Zr₀.₅O₂ and ZrO₂ on one electrode, beyond the usual shift between those films, 30% of the barriers differed by over 0.25 eV (14% of their mean), and the worst by 2.5 eV, which can reverse the change on switching. So such a difference may come from the face that was found, and not from the film or electrode."], "members": [{"member": "ending in (Zr,Ti)O₂", "note": "It has no rotation axis, so its faces can slide as they relax. It has doubts on the k-mesh. ", "HSE06's edges on r²SCAN+rVV10's line-up": 1.78}, {"member": "ending in PbO", "note": "It has no rotation axis, so its faces can slide as they relax. ", "HSE06's edges on r²SCAN+rVV10's line-up": 1.46}]}, {"quantity": "the electron barrier at the top electrode, with the polarisation pointing away from it, in eV", "methods_and_checks": ["Each is a shorted, periodic stack at 0 K, relaxed in r²SCAN+rVV10 in VASP from one domain, with interfaces that the learned potential PET-MAD proposed. The other methods are single points on that structure. The electrodes are strained onto the film, by amounts and in cells that can differ between members. An alloy is one ordered arrangement. A stack with an electrode of pure Fe, Co or Ni has collinear spin, and any other has no spin, even if it's magnetic. A barrier is the distance from the Fermi level to the film's band edge, extrapolated to its outermost cations along the straight line of the electrostatic potential at its middle's atoms, whose slope is the field. In a polar (001) fluorite that line is fitted with a tail from each face, which falls to 31% a plane, so its field is the one that the middle would have without the faces' distortions. These ideal interfaces miss our marks against measured ones, which are rough, oxidised and full of defects. Our 52 barriers with HSE06's edges are a mean of 0.6 eV (28%) off, counting three that we couldn't calculate as wholly wrong, and their changes between electrodes 0.47 eV (94%), with 71% of signs right. In GaN the Fermi level always came out too near the valence band, by up to 1.2 eV. In our own tests, HSE06 in the whole stack differed from its edges alone by a mean of 0.15 eV, and by up to 0.7 (25%). An electrode twice as thick moved two stacks' barriers by up to 0.07 eV (3%), and Quantum ESPRESSO matched VASP's PBEsol barriers to a mean of 0.01 eV (under 1%). Faces of nearly the same energy can have very different barriers, and the search can miss a lower one. Between HfO₂, Hf₀.₅Zr₀.₅O₂ and ZrO₂ on one electrode, beyond the usual shift between those films, 30% of the barriers differed by over 0.25 eV (14% of their mean), and the worst by 2.5 eV, which can reverse the change on switching. So such a difference may come from the face that was found, and not from the film or electrode."], "members": [{"member": "ending in (Zr,Ti)O₂", "note": "It has no rotation axis, so its faces can slide as they relax. It has doubts on the k-mesh. ", "PBEsol": 1.24, "LDA": 1.21, "RPBE": 1.28}, {"member": "ending in PbO", "note": "It has no rotation axis, so its faces can slide as they relax. ", "r²SCAN+rVV10": 1.16, "PBEsol": 1.07, "LDA": 1.04, "RPBE": 1.09}]}, {"quantity": "the upward polarisation in the film's middle, as a share of the bulk's at the same strain, after relaxing from the upward state", "methods_and_checks": ["Each is a shorted, periodic stack at 0 K, relaxed in r²SCAN+rVV10 in VASP from one domain, with interfaces that the learned potential PET-MAD proposed. The other methods are single points on that structure. The electrodes are strained onto the film, by amounts and in cells that can differ between members. An alloy is one ordered arrangement. A stack with an electrode of pure Fe, Co or Ni has collinear spin, and any other has no spin, even if it's magnetic. The barriers' changes on switching also miss our mark. Eight are a mean of 0.7 eV (130%) from measured ones, which is worse than guessing no change. SrRuO₃'s screening length on BaTiO₃ is 2.1 and 3.4 times two measured ones. An electrode twice as thick moved two stacks' changes by 0.05 eV (14 and 10%). Faces of nearly the same energy can have very different barriers, and the search can miss a lower one. Between HfO₂, Hf₀.₅Zr₀.₅O₂ and ZrO₂ on one electrode, beyond the usual shift between those films, 30% of the barriers differed by over 0.25 eV (14% of their mean), and the worst by 2.5 eV, which can reverse the change on switching. So such a difference may come from the face that was found, and not from the film or electrode."], "members": [{"member": "ending in (Zr,Ti)O₂", "note": "It has no rotation axis, so its faces can slide as they relax. It has doubts on the k-mesh. ", "r²SCAN+rVV10": 0.85}, {"member": "ending in PbO", "note": "It has no rotation axis, so its faces can slide as they relax. ", "r²SCAN+rVV10": 1.0}]}, {"quantity": "the top electrode's electron barrier with the polarisation pointing away from it, less that with it pointing towards it, in eV", "methods_and_checks": ["Each is a shorted, periodic stack at 0 K, relaxed in r²SCAN+rVV10 in VASP from one domain, with interfaces that the learned potential PET-MAD proposed. The other methods are single points on that structure. The electrodes are strained onto the film, by amounts and in cells that can differ between members. An alloy is one ordered arrangement. A stack with an electrode of pure Fe, Co or Ni has collinear spin, and any other has no spin, even if it's magnetic. A barrier is the distance from the Fermi level to the film's band edge, extrapolated to its outermost cations along the straight line of the electrostatic potential at its middle's atoms, whose slope is the field. In a polar (001) fluorite that line is fitted with a tail from each face, which falls to 31% a plane, so its field is the one that the middle would have without the faces' distortions. A cubic electrode on a perovskite starts from one registry in both polarities, and otherwise each polarity has its own lowest interfaces. A change in their bonding can outweigh the imperfect screening, and reverse the sign. The barriers' changes on switching also miss our mark. Eight are a mean of 0.7 eV (130%) from measured ones, which is worse than guessing no change. SrRuO₃'s screening length on BaTiO₃ is 2.1 and 3.4 times two measured ones. An electrode twice as thick moved two stacks' changes by 0.05 eV (14 and 10%). Faces of nearly the same energy can have very different barriers, and the search can miss a lower one. Between HfO₂, Hf₀.₅Zr₀.₅O₂ and ZrO₂ on one electrode, beyond the usual shift between those films, 30% of the barriers differed by over 0.25 eV (14% of their mean), and the worst by 2.5 eV, which can reverse the change on switching. So such a difference may come from the face that was found, and not from the film or electrode."], "members": [{"member": "ending in (Zr,Ti)O₂", "note": "It has no rotation axis, so its faces can slide as they relax. It has doubts on the k-mesh. "}, {"member": "ending in PbO", "note": "It has no rotation axis, so its faces can slide as they relax. ", "r²SCAN+rVV10": 0.07, "PBEsol": 0.17, "LDA": 0.19, "RPBE": 0.17}]}, {"quantity": "the top electrode's effective screening length, in Å", "methods_and_checks": ["Each is a shorted, periodic stack at 0 K, relaxed in r²SCAN+rVV10 in VASP from one domain, with interfaces that the learned potential PET-MAD proposed. The other methods are single points on that structure. The electrodes are strained onto the film, by amounts and in cells that can differ between members. An alloy is one ordered arrangement. A stack with an electrode of pure Fe, Co or Ni has collinear spin, and any other has no spin, even if it's magnetic. A barrier is the distance from the Fermi level to the film's band edge, extrapolated to its outermost cations along the straight line of the electrostatic potential at its middle's atoms, whose slope is the field. In a polar (001) fluorite that line is fitted with a tail from each face, which falls to 31% a plane, so its field is the one that the middle would have without the faces' distortions. The effective screening length is ε₀ times the barrier's change on switching, over the displacement field's. A cubic electrode on a perovskite starts from one registry in both polarities, and otherwise each polarity has its own lowest interfaces. A change in their bonding can outweigh the imperfect screening, and reverse the sign. The barriers' changes on switching also miss our mark. Eight are a mean of 0.7 eV (130%) from measured ones, which is worse than guessing no change. SrRuO₃'s screening length on BaTiO₃ is 2.1 and 3.4 times two measured ones. An electrode twice as thick moved two stacks' changes by 0.05 eV (14 and 10%). Faces of nearly the same energy can have very different barriers, and the search can miss a lower one. Between HfO₂, Hf₀.₅Zr₀.₅O₂ and ZrO₂ on one electrode, beyond the usual shift between those films, 30% of the barriers differed by over 0.25 eV (14% of their mean), and the worst by 2.5 eV, which can reverse the change on switching. So such a difference may come from the face that was found, and not from the film or electrode."], "members": [{"member": "ending in (Zr,Ti)O₂", "note": "It has no rotation axis, so its faces can slide as they relax. It has doubts on the k-mesh. "}, {"member": "ending in PbO", "note": "It has no rotation axis, so its faces can slide as they relax. ", "r²SCAN+rVV10": 0.004}]}, {"quantity": "the field along the polarisation, in MV/cm", "methods_and_checks": ["Each is a shorted, periodic stack at 0 K, relaxed in r²SCAN+rVV10 in VASP from one domain, with interfaces that the learned potential PET-MAD proposed. The other methods are single points on that structure. The electrodes are strained onto the film, by amounts and in cells that can differ between members. An alloy is one ordered arrangement. A stack with an electrode of pure Fe, Co or Ni has collinear spin, and any other has no spin, even if it's magnetic. A barrier is the distance from the Fermi level to the film's band edge, extrapolated to its outermost cations along the straight line of the electrostatic potential at its middle's atoms, whose slope is the field. In a polar (001) fluorite that line is fitted with a tail from each face, which falls to 31% a plane, so its field is the one that the middle would have without the faces' distortions. A cubic electrode on a perovskite starts from one registry in both polarities, and otherwise each polarity has its own lowest interfaces. A change in their bonding can outweigh the imperfect screening, and reverse the sign. The barriers' changes on switching also miss our mark. Eight are a mean of 0.7 eV (130%) from measured ones, which is worse than guessing no change. SrRuO₃'s screening length on BaTiO₃ is 2.1 and 3.4 times two measured ones. An electrode twice as thick moved two stacks' changes by 0.05 eV (14 and 10%). Faces of nearly the same energy can have very different barriers, and the search can miss a lower one. Between HfO₂, Hf₀.₅Zr₀.₅O₂ and ZrO₂ on one electrode, beyond the usual shift between those films, 30% of the barriers differed by over 0.25 eV (14% of their mean), and the worst by 2.5 eV, which can reverse the change on switching. So such a difference may come from the face that was found, and not from the film or electrode."], "members": [{"member": "ending in (Zr,Ti)O₂", "note": "It has no rotation axis, so its faces can slide as they relax. It has doubts on the k-mesh. "}, {"member": "ending in PbO", "note": "It has no rotation axis, so its faces can slide as they relax. ", "r²SCAN+rVV10": -0.21, "PBEsol": -0.49, "LDA": -0.56, "RPBE": -0.51}]}]}